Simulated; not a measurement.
{"film": "amorphous InGaZnO₄", "defect": "an oxygen vacancy", "method": "Plane-wave PAW DFT in VASP 6.6.1, with the potentials In_d, Ga_d_GW, Zn, O and H, at 450 eV, in a periodic amorphous cell of about 72 metal atoms, made self-consistent at the one k-point (¼, ¼, ¼). Each run begins with a rough one in PBEsol, which in a charged cell gives a BRMIX warning, as it starts from neutral atoms. Every run is a single point at a structure that r²SCAN relaxed in our DFT code, in a cell that a learned potential had quenched. A defect's structure is a minimum from a search about one site. It needn't be the lowest there, nor its charge the stable one. The cell has one defect for about 100 O, and a uniform background cancels any charge. Its O are matched to the perfect film's by the least movement, which also names any vacant site, and a distance from the defect is from the nearest of that site and its H. The O K edge is the absorption of X-rays by one O's 1s electron, in the dipole approximation, as the mean of three polarisations. The cell is made self-consistent, without spin, with a whole 1s electron or half of one taken from that O and from the cell, in the meta-GGA r²SCAN or LAK. With that density held, the empty levels are found at four special k-points. A line's energy is its level, plus the cost in total energy of the whole hole in the same functional, plus one constant for each method, which puts crystalline ZnO's highest peak at 537.6 eV, the median of seven published spectra, which span 1.1 eV. Lines are Gaussians, 1 eV wide at half height, and there are no vibrations or excitations of a second electron. Everything is for 528 to 548 eV. The edge is where the cross-section first reaches 0.25 Mb, the mean energy is weighted by it, and a peak is a maximum that stands out by 3% of the highest. An initial-state shift is the depth of r²SCAN's 1s level with no hole, less the mean in the perfect cell. For that, the levels of the half of the atoms that lie furthest from the defect are aligned with the perfect cell's. The O is the hydroxyl's, or at a vacancy the one within 4 Å whose level the vacancy changes most, up or down. It's compared with the O at the same site of the perfect film. A film's spectrum would be the mean over all its O. In, Ga and Zn count as bonded to O within 2.65, 2.35 and 2.5 Å, and to H within 2.45, 2.2 and 2.25, and H to O within 1.3.", "film's_making": "The film is modelled by 8 cubic, periodic and stoichiometric cells of 168 atoms, with no surface and no hydrogen of their own. A learned potential cooled each from a melt, at 10 K/ps from 1,900 to 700 K, at no pressure. r²SCAN relaxed the cells to zero pressure, though a cube keeps a shear stress of about 1 GPa, and aged them: it put a vacancy (neutral, and +2) or a proton at each O, or a hydride beside each metal atom, relaxed, undid that and relaxed again, and kept any form that was over 0.04 eV lower with no O–O or metal–metal bond. A wider search can still find lower ones. A sputtered or ALD film isn't made so, and its structure may differ.", "known_errors": "At three sites in r²SCAN with a whole hole, a 3×3×3 mesh in place of the four k-points changed the cross-section by 1% on average, and moved the edge and peaks by at most 0.1 eV, though a faint peak can come or go. No larger cell was tried, and no second code has repeated a spectrum.", "lab_check": "Six measured peaks of crystalline β-Ga₂O₃, In₂O₃ and Mg(OH)₂ were compared with our nearest ones. On the scale that we had fixed beforehand, from the highest peaks of ZnO and MgO, r²SCAN's with a whole hole were 1.0 eV off on average, or 30% of the peaks' spacing, which misses our bar of 15%. That matched different peaks of MgO, so after seeing the spectra we set the scale here on ZnO alone. On it the miss is 0.5 eV (15%) with a whole hole in either functional, which is no fresh test. Half a hole does as well on the oxides, but gives no separate first peak in the hydroxide. The heights weren't checked, and we found no measured spectrum of a film like these or of a defect.", "series": "O K edges: oxygen vacancies in amorphous InGaZnO₄", "cell": {"name": "cell 6, site 131", "atoms_with_no_defect": "In24 Ga24 Zn24 O96", "side_Å": 12.75, "film's_density_g/cm³": 5.84}, "charge": "0", "metals_about_the_vacant_site_in_the_perfect_film": "InGaZn2", "atoms_within_4_Å_of_the_defect_or_described_below,_by_their_numbers_in_this_cell,_xyz_in_Å": "the vacant site: 0.00 0.00 0.00; Zn 66: 0.34 0.61 1.34; Ga 47: 0.34 1.80 -0.72; Zn 59: -1.99 -1.15 0.36; O 120: -1.56 0.03 1.86; O 138: 1.34 -1.15 1.87; O 123: 1.53 -1.47 -1.77; In 5: 2.57 -1.42 0.00; O 74: -2.42 -0.87 -1.44; O 122: 1.81 1.73 -1.91; O 142: -1.42 2.37 -1.52; O 87: -0.26 0.42 -3.16; O 85: 3.20 0.54 0.16; Ga 25: -1.21 -1.08 -2.90; Zn 52: -2.89 1.06 -1.48; O 159: 1.58 1.40 2.74; O 100: 0.41 3.66 -0.37; In 17: 1.83 -0.04 -3.31; Zn 60: -3.25 1.04 1.74; O 99: 1.56 -3.53 0.13; Zn 65: -1.74 -1.44 3.17", "O": "atom 138", "is": "the most changed O within 4 Å", "neighbours_(and_how_many_O_each_metal_has)": "Zn at 2.09 Å (3 O), In at 2.10 Å (6 O), In at 2.25 Å (5 O), In at 2.33 Å (6 O)", "from_the_defect_Å": 2.57, "in_the_perfect_film": "In at 2.05 Å (6 O), In at 2.12 Å (5 O), In at 2.13 Å (6 O)", "moved_from_there_Å": 0.25, "initial-state_shift_in_r²SCAN_eV": 0.3, "of_which_the_change_from_the_perfect_film_eV": 0.58, "absorption_in_the_perfect_film": {"cross-section_in_Mb_at_every_0.5_eV_from_528_eV": {"r²SCAN, whole hole": "0.00 0.00 0.00 0.00 0.01 0.04 0.12 0.36 0.75 1.07 1.03 0.70 0.55 0.57 0.58 0.54 0.51 0.55 0.67 0.75 0.77 0.75 0.68 0.55 0.47 0.46 0.44 0.43 0.42 0.40 0.37 0.33 0.30 0.31 0.33 0.33 0.34 0.40 0.42 0.38 0.38", "r²SCAN, half a hole": "0.00 0.00 0.00 0.01 0.03 0.07 0.19 0.41 0.74 1.11 1.09 0.81 0.70 0.70 0.66 0.59 0.57 0.66 0.78 0.83 0.88 0.94 0.83 0.69 0.65 0.61 0.57 0.56 0.53 0.50 0.42 0.37 0.36 0.38 0.37 0.35 0.40 0.44 0.42 0.41 0.42", "LAK, whole hole": "0.00 0.00 0.00 0.00 0.01 0.05 0.14 0.40 0.77 1.04 0.95 0.64 0.54 0.57 0.58 0.54 0.51 0.55 0.65 0.70 0.71 0.72 0.65 0.53 0.46 0.45 0.44 0.42 0.41 0.39 0.36 0.33 0.31 0.32 0.33 0.34 0.35 0.41 0.41 0.38 0.38"}, "peaks_in_eV_(and_Mb)": {"r²SCAN, whole hole": "532.7 (1.12), 534.8 (0.59), 537.8 (0.77), 546.8 (0.42)", "r²SCAN, half a hole": "532.7 (1.16), 538.4 (0.94), 546.5 (0.44)", "LAK, whole hole": "532.6 (1.06), 534.7 (0.58), 538.4 (0.72), 546.7 (0.42)"}, "edge_eV": {"r²SCAN, whole hole": 531.32, "r²SCAN, half a hole": 531.16, "LAK, whole hole": 531.26}, "mean_energy_eV": {"r²SCAN, whole hole": 538.33, "r²SCAN, half a hole": 538.37, "LAK, whole hole": 538.34}}, "absorption_with_the_defect": {"cross-section_in_Mb_at_every_0.5_eV_from_528_eV": {"r²SCAN, whole hole": "0.00 0.00 0.00 0.00 0.00 0.04 0.13 0.29 0.60 0.90 1.00 0.84 0.67 0.71 0.86 0.93 0.81 0.71 0.65 0.59 0.55 0.52 0.54 0.59 0.57 0.49 0.43 0.42 0.37 0.33 0.31 0.27 0.23 0.23 0.25 0.28 0.33 0.37 0.38 0.39 0.41", "r²SCAN, half a hole": "0.00 0.00 0.00 0.00 0.02 0.08 0.19 0.40 0.66 0.90 1.02 0.86 0.75 0.83 1.01 1.02 0.95 0.92 0.84 0.75 0.68 0.69 0.74 0.75 0.68 0.61 0.59 0.52 0.46 0.43 0.36 0.29 0.28 0.28 0.29 0.33 0.36 0.39 0.40 0.42 0.45", "LAK, whole hole": "0.00 0.00 0.00 0.00 0.01 0.05 0.15 0.32 0.63 0.86 0.94 0.79 0.67 0.72 0.87 0.92 0.78 0.67 0.61 0.55 0.51 0.50 0.53 0.57 0.56 0.48 0.42 0.41 0.36 0.32 0.30 0.26 0.23 0.24 0.25 0.28 0.33 0.37 0.38 0.39 0.41"}, "peaks_in_eV_(and_Mb)": {"r²SCAN, whole hole": "532.9 (1.00), 535.4 (0.94), 539.7 (0.59)", "r²SCAN, half a hole": "532.9 (1.02), 535.2 (1.04), 539.3 (0.76)", "LAK, whole hole": "532.9 (0.95), 535.4 (0.93), 539.7 (0.57)"}, "edge_eV": {"r²SCAN, whole hole": 531.41, "r²SCAN, half a hole": 531.18, "LAK, whole hole": 531.33}, "mean_energy_eV": {"r²SCAN, whole hole": 538.03, "r²SCAN, half a hole": 538.06, "LAK, whole hole": 538.02}}, "change_from_the_perfect_film_eV": {"edge": {"r²SCAN, whole hole": 0.09, "r²SCAN, half a hole": 0.02, "LAK, whole hole": 0.07}, "mean energy": {"r²SCAN, whole hole": -0.29, "r²SCAN, half a hole": -0.31, "LAK, whole hole": -0.32}}, "run_times": ["r²SCAN ground state, with core levels and field gradients, in VASP, 2 runs (167 to 168 atoms): 497 to 904 s each on 16 vCPUs (AMD EPYC, Intel Xeon).", "r²SCAN single point with a core hole, and its absorption at that density, in VASP, 2 runs (167 to 168 atoms): 2,505 to 2,567 s each on 16 vCPUs (AMD EPYC).", "r²SCAN single point with half a core hole, and its absorption at that density, in VASP, 2 runs (167 to 168 atoms): 1,951 to 2,148 s each on 16 vCPUs (AMD EPYC).", "LAK single point with a core hole, and its absorption at that density, in VASP, 2 runs (167 to 168 atoms): 1,962 to 2,113 s each on 16 vCPUs (AMD EPYC).", "LAK ground state, with core levels and field gradients, in VASP, 2 runs (167 to 168 atoms): 637 to 847 s each on 16 vCPUs (AMD EPYC, Intel Xeon)."]}